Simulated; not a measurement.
{"title": "On CuCl₂(001), Sn(acac)₂ hands one acac to one Cu atom, and leaves with one of the surface's halogen atoms", "sort": "barrier of a ligand exchange", "process": "A model of a step in thermal atomic layer etching. Materials and reagents are varied systematically, so this pair needn't be a known or workable etch.", "equation": "Cl* + Sn(acac)₂ → acac* + SnCl(acac)", "notation": "A star marks what is bound to the surface. Each gas is the one written molecule, though some would condense or form dimers, as those of Al and Ga do strongly. acac is acetylacetonate.", "surface": "CuCl₂(001). The reacting atom is one of the top Cu atoms, chosen for its low coordination. It starts with 4 Cl as neighbours, of which no Cl is terminal. Only paths that hand the ligand to that atom were searched.", "series": [{"series": "On chlorides, heavier halides and chlorinated surfaces, Sn(acac)₂ hands one acac to a metal atom, and leaves with one of the surface's halogen atoms", "what_changes": "the surface", "here": "CuCl₂(001)"}], "method": {"slab": "The slab was cut from the crystal, at r²SCAN+rVV10's lattice, as a stoichiometric and nonpolar one whose ending the learned potential PET-MAD chose. Both its sides were relaxed in r²SCAN+rVV10 before its lowest atoms were held. Its ions start in high spin, all parallel. The searches for lower electronic states keep that order, and no Hubbard U is used. For this record DFT relaxed all but the 30 held atoms of the slab's 90 (Cu₃₀Cl₆₀), in a periodic cell of 13.04 by 13.04 Å at 101° (1.67 nm²) that is 27.5 Å high.", "dft": "Plane-wave PAW DFT in our DFT code, with a cutoff of 540 eV (around which the plane waves fade out), the Γ point alone, Gaussian smearing of 0.02 eV and a dipole correction. Each gas is one molecule in a box, at the same cutoff. Structures were converged on r²SCAN+rVV10's own forces, to 0.03 eV/Å unless a doubt says otherwise, by our optimiser, in which a learned potential only chooses the next point. Each energy is then a single point with a search for lower electronic states, magnetic ones included. The values in HSE06-D3(BJ), rev-vdW-DF2 and RPBE are such single points on r²SCAN+rVV10's structures, and not those methods' own minima or saddles. RPBE has no dispersion term, so can put a state that dispersion binds, as it does a large adsorbed molecule, far too high. VASP 6.6.1 repeated r²SCAN+rVV10's single points, with its own PAW datasets and a cutoff of 600 eV.", "search": "Paths were searched with the potential PET-MAD (PET-MAD-S 1.6, learned from r²SCAN without spin), with D3(BJ) added. From 64 choices of reacting atoms it relaxed 224 poses with the bonds half made, tried to climb from 44 of them to saddles, and drove the bonds from 20 other starts, and found 16 paths, repeats included. The choices were of these sorts: Sn goes to a bridging Cl of the same Cu atom; Sn goes to a bridging Cl that isn't bonded to that Cu atom. 3 of the lowest paths were then tried in DFT. The record gives one that runs downhill from the gas if there is one, and otherwise the lowest, preferring those without side reactions. A lower path, or another reaction altogether, may exist. Any barrier between the gas and the path's start wasn't searched for in DFT. Where a path's products lie above its saddle, it was ranked mostly by their energy in the potential. The potential also searched for deeper bound states, from about 30 starts in which the ligand had already passed. In r²SCAN+rVV10, none had a rise to the products over 0.1 eV above the path's largest.", "warnings": "The optimiser's points go through the program's interface for dynamics, which can warn of a trajectory's energy whenever the search jumps to an unrelated structure. A real change of electronic state at a given structure shows against its single point, and is then listed as a doubt."}, "known_errors": ["This sort missed our check against the temperatures at which chlorosilanes begin to exchange Cl for F on fluoride powders, which tests only an order. Over 14 cases, the path's highest point over the free reagent in r²SCAN+rVV10 put 16 of 22 like pairs (73%) in the measured order, where the mark was 75% and chance gives 50%. No other reagent or sort of surface was tested. Si(CH₃)₄, which doesn't react, lay above SiCl₄ on 5 of the 5 fluorides that have both values, where the mark was 5 of 6. No single step's measured barrier was found.", "A search with twice the effort and another seed led DFT to a highest saddle or a product over 0.1 eV lower in 8 of 28 repeated cases (by up to 1.19 eV), and to another sort of outcome in 3. On bare oxides alone, it found a lower one in 4 of 7. A finer k-mesh changed 14 cases' energies by 0.003 eV on average (0.4% of their mean size), and by at most 0.01.", "Molecules and crystals passed our check of the changes between like cases, against measured or tabulated enthalpies, which include the vibrations that these energies lack. r²SCAN+rVV10's mean errors, with their shares of the enthalpies' mean size, were 0.17 eV (5%) for 19 sublimations of halides, 0.10 eV (9%) for 13 gaseous dimers and adducts, 0.31 eV (33%) for 9 gas reactions that each exchange two to four F for Cl (half of it from InF₃ alone) and 0.33 eV (35%) for 4 reactions that form gaseous acetylacetonates. In the first two groups its values mostly lie above the enthalpies. On r²SCAN+rVV10's structures the four shares were 4, 8, 50 and 52% in HSE06-D3(BJ); 11, 10, 39 and 46% in rev-vdW-DF2; 43, 42, 41 and 53% in RPBE; 4, 5, 35 and 24% in ωB97M-V.", "Energies are electronic ones, extrapolated to no smearing, with no zero-point, thermal or entropy terms and no spin–orbit coupling. They hold for this slab and coverage, and the slab's size wasn't varied for this case."], "doubts": ["Some of these results are doubtful; see the notes after them."], "reacting_bonds": {"site_and_mechanism": "Sn goes to a bridging Cl that isn't bonded to that Cu atom", "bonds_to_form": ["O92–Cu22", "Sn91–Cl55"], "bonds_to_break": ["Sn91–O92", "Sn91–O98"], "bonds_free_to_break_or_stay": ["Cl55–Cu6", "Cl55–Cu10"]}, "outcome": "No saddle was found on this path. The atoms were dragged into the product's bonding, and fell out of it when they were let go. So as far as it was followed, the step needs only the rise to the products apart. The rest of the way to the gas wasn't calculated.", "values": [{"quantity": "rise with no saddle", "definition": "The energy of the products apart less that of the path's start. r²SCAN+rVV10 found no saddle on the way. The other methods didn't test for one.", "eV": {"r²SCAN+rVV10": 4.02, "HSE06-D3(BJ)": 4.1, "rev-vdW-DF2": 3.69, "RPBE": 2.02, "r²SCAN+rVV10 in VASP": 4.05}, "agreement": "The slab's 3 methods with dispersion span 0.41 eV, or 10% of r²SCAN+rVV10's value."}, {"quantity": "adsorption energy", "definition": "The energy of the path's start less that of the reactants apart. It's negative where the gas binds. That state is a chemically bound adduct, with Sn91–Cl63 formed. Only places near the reacting sites were searched.", "eV": {"r²SCAN+rVV10": -1.72, "HSE06-D3(BJ)": -1.22, "rev-vdW-DF2": -1.97, "RPBE": -0.68, "r²SCAN+rVV10 in VASP": -1.81}, "agreement": "The slab's 3 methods with dispersion agree on the sign, and span 0.75 eV, or 44% of r²SCAN+rVV10's value. RPBE, without dispersion, has the same sign as r²SCAN+rVV10."}, {"quantity": "reaction energy", "definition": "The energy of the products apart less that of the reactants apart. It's negative where the step releases energy. The surface after was relaxed from this path's end, and may not be in its lowest form.", "eV": {"r²SCAN+rVV10": 2.3, "HSE06-D3(BJ)": 2.87, "rev-vdW-DF2": 1.73, "RPBE": 1.34, "r²SCAN+rVV10 in VASP": 2.24}, "agreement": "The slab's 3 methods with dispersion agree on the sign, and span 1.14 eV, or 50% of r²SCAN+rVV10's value. RPBE, without dispersion, has the same sign as r²SCAN+rVV10."}, {"quantity": "reaction energy once the surface has settled", "definition": "The same equation's energy, with the surface after in the lowest form that a separate search found for the ligand on that atom. It was relaxed by DFT, at a cutoff of 570 eV throughout, and no path to it was calculated. This record's doubts don't cover that form. In that form the metal atom has moved by 1.8 Å, and the value includes that.", "eV": {"r²SCAN+rVV10": 0.66, "rev-vdW-DF2": 0.57, "RPBE": 0.41, "HSE06-D3(BJ)": 0.68}, "agreement": "The slab's 3 methods with dispersion agree on the sign, and span 0.11 eV, or 17% of r²SCAN+rVV10's value. RPBE, without dispersion, has the same sign as r²SCAN+rVV10."}], "notes": ["DFT also converged a saddle of a proposed path, at -0.12 eV from the reactants apart, which isn't on the path that is given.", "HSE06-D3(BJ)'s values are less sure, since the program warned of the path's start and the surface after the step (changed order, lower energy magnetic state).", "rev-vdW-DF2's values are less sure, since the program warned of the surface before the step, the path's start and the surface after the step (lower energy magnetic state, changed order, unconfirmed state).", "RPBE's values are less sure, since the program warned of the surface before the step, the path's start and the surface after the step (lower energy magnetic state).", "In 4 of the slabs the program warned of a lower magnetic state than the order that is kept."], "states": {"about": "All of these are r²SCAN+rVV10's, unless a key names another method. An atom's number is its place in the cell, and a bonded neighbour is any atom within about 1.3 times the sum of the covalent radii, which at a saddle can be a mere contact. Energies count from the surface before the step, with any arriving gas far away. Stiff vibrations are the harmonic ones above 1300 cm⁻¹, of the atoms around the reacting bonds alone. Atoms' moments are Hirshfeld's. A slab's gap and edges are those of the whole thin slab at its k-points, surface states and underside included, so they aren't the material's own. Where a molecule has no bound empty level, its LUMO is a state of its box. The dipole is the whole cell's, and is positive where its positive end is on top.", "in_order": [{"state": "the surface before the step", "is": "a minimum", "lengths_Å": {"Cl55–Cu6": 2.28, "Cl55–Cu10": 2.28}, "bonded_neighbours_Å": {"Cu6": "Cl44 2.28, Cl52 2.28, Cl47 2.28, Cl55 2.28", "Cu10": "Cl60 2.28, Cl52 2.28, Cl63 2.28, Cl55 2.28", "Cu22": "Cl46 2.28, Cl54 2.28, Cl81 2.28, Cl73 2.28", "Cl55": "Cu10 2.28, Cu6 2.28"}, "bader_charges_e": {"Cu6": 1.01, "Cu10": 1.01, "Cu22": 1.01, "Cl55": -0.51}, "moments_muB": {"cell": 30.0, "Cu22": 0.58}, "gap_eV": {"r²SCAN+rVV10": 0.87, "HSE06-D3(BJ)": 2.53}, "band_edges_from_the_vacuum_eV": {"r²SCAN+rVV10": {"highest_filled": -7.12, "lowest_empty": -6.25}, "HSE06-D3(BJ)": {"highest_filled": -7.99, "lowest_empty": -5.45}}, "dipole_e_Å": 0.0}, {"state": "the arriving gas", "is": "a molecule of SnC₁₀H₁₄O₄", "lengths_Å": {"Sn91–O92": 2.26, "Sn91–O98": 2.15}, "stiff_vibrations_per_cm": [1401, 1562], "bonded_neighbours_Å": {"Sn91": "O98 2.15, O112 2.15, O92 2.26, O106 2.26", "O92": "C93 1.26, Sn91 2.26", "O98": "C96 1.28, Sn91 2.15"}, "bader_charges_e": {"Sn91": 1.45, "O92": -1.24, "O98": -1.25}, "homo_lumo_gap_eV": {"r²SCAN+rVV10": 3.74, "HSE06-D3(BJ)": 4.61}}, {"state": "the path's start", "is": "a minimum", "energy_eV": -1.72, "lengths_Å": {"O92–Cu22": 3.91, "Sn91–Cl55": 2.48, "Sn91–O92": 2.07, "Sn91–O98": 2.08, "Cl55–Cu6": 2.38, "Cl55–Cu10": 3.62}, "stiff_vibrations_per_cm": [1375, 1534], "bonded_neighbours_Å": {"Cu6": "Cl52 2.26, Cl47 2.28, Cl44 2.29, Cl55 2.38", "Cu10": "Cl52 2.22, Cl60 2.23, Cl54 2.25, Cl53 2.39", "Cu22": "Cl46 2.27, Cl73 2.28, Cl81 2.28, Cl54 2.33", "Cl55": "Cu6 2.38, Sn91 2.48", "Sn91": "O106 2.06, O92 2.07, O112 2.07, O98 2.08, Cl63 2.35, Cl55 2.48", "O92": "C93 1.28, Sn91 2.07", "O98": "C96 1.28, Sn91 2.08"}, "bader_charges_e": {"Cu6": 0.98, "Cu10": 0.81, "Cu22": 0.98, "Cl55": -0.59, "Sn91": 2.48, "O92": -1.22, "O98": -1.24, "sum over the atoms from the gas": 1.29}, "moments_muB": {"cell": 28.0, "Cu22": 0.53}, "gap_eV": {"r²SCAN+rVV10": 0.08, "HSE06-D3(BJ)": 0.36}, "dipole_e_Å": 1.5, "other_bonds_since_the_reactants": "Cu10–Cl53, Cu10–Cl54, Cu14–Cl62 and Cl63–Sn91 formed, and Cu10–Cl63 and Cu14–Cl63 parted"}, {"state": "the path's end", "is": "no minimum, but the point to which the atoms were dragged", "energy_eV": 0.43, "lengths_Å": {"O92–Cu22": 1.91, "Sn91–Cl55": 2.36, "Sn91–O92": 2.91, "Sn91–O98": 2.59, "Cl55–Cu6": 3.19, "Cl55–Cu10": 3.56}, "other_bonds_since_the_reactants": "Cu6–Cl46, Cu10–Cl53, Cu10–Cl54, Cu14–Cl62 and Cl63–Sn91 formed, and Cu10–Cl63, Cu14–Cl63, Cu22–Cl46 and Cu22–Cl54 parted"}, {"state": "the surface after the step", "is": "a minimum", "lengths_Å": {"O92–Cu22": 1.96}, "stiff_vibrations_per_cm": [1398, 1483], "bonded_neighbours_Å": {"Cu6": "Cl44 2.26, Cl52 2.28, Cl47 2.30, Cl63 2.33", "Cu10": "Cl54 2.23, Cl60 2.25, Cl52 2.25, Cl63 2.33", "Cu22": "O92 1.96, Cl73 2.27, Cl63 2.33, Cl46 2.34, Cl81 2.49", "O92": "C93 1.27, Cu22 1.96", "O98": "C96 1.24"}, "bader_charges_e": {"Cu6": 1.01, "Cu10": 0.9, "Cu22": 1.06, "O92": -1.09, "O98": -0.93}, "moments_muB": {"cell": 30.0, "Cu22": 0.58}, "gap_eV": {"r²SCAN+rVV10": 0.05, "HSE06-D3(BJ)": 0.12}, "band_edges_from_the_vacuum_eV": {"HSE06-D3(BJ)": {"highest_filled": -5.39, "lowest_empty": -5.27}}, "dipole_e_Å": 1.08, "other_bonds_since_the_reactants": "Cu6–Cl63, Cu10–Cl54 and Cu22–Cl63 formed, and Cu14–Cl63 and Cu22–Cl54 parted"}, {"state": "the leaving gas", "is": "a molecule of SnC₅H₇O₂Cl", "lengths_Å": {"Sn91–Cl55": 2.41}, "bonded_neighbours_Å": {"Cl55": "Sn91 2.41", "Sn91": "O106 2.13, O112 2.13, Cl55 2.41"}, "bader_charges_e": {"Cl55": -0.66, "Sn91": 1.33}, "homo_lumo_gap_eV": {"r²SCAN+rVV10": 3.69, "HSE06-D3(BJ)": 4.46}}]}, "structures": {"about": "Positions in Å of the reacting groups and the atoms that hold them, with the vacuum along +z. The minima and saddles are r²SCAN+rVV10's. The slab is periodic in its plane, so two bonded atoms may be printed a cell apart.", "the path's start": "Cu6 9.51 7.13 13.07; Cu10 7.13 4.86 11.17; Cu22 5.85 8.00 13.09; Cl44 11.22 7.89 11.75; Cl46 7.55 8.69 11.76; Cl47 9.91 8.90 14.45; Cl52 9.23 5.39 11.65; Cl53 7.00 4.92 8.79; Cl54 5.39 6.20 11.68; Cl55 7.77 6.26 14.45; Cl60 6.90 2.73 11.79; Cl63 5.88 4.36 16.55; Cl73 6.28 9.76 14.47; Cl81 4.20 7.16 14.42; Sn91 7.54 5.97 16.90; O92 6.26 7.59 16.96; C93 5.45 7.88 17.91; C94 4.47 8.95 17.58; C95 5.46 7.30 19.19; C96 6.38 6.37 19.65; C97 6.30 5.87 21.06; O98 7.35 5.87 18.97; H99 3.89 9.26 18.45; H100 3.79 8.58 16.81; H101 4.98 9.81 17.15; H102 4.70 7.64 19.88; H103 6.08 4.80 21.04; H104 5.54 6.39 21.64; H105 7.28 5.99 21.54; O106 9.02 4.55 17.11; C107 10.23 4.72 17.51; C108 11.03 3.47 17.61; C109 10.82 5.96 17.79; C110 10.22 7.20 17.60; C111 11.01 8.45 17.81; O112 9.01 7.40 17.21; H113 10.43 2.69 18.10; H114 11.97 3.62 18.14; H115 11.24 3.11 16.60; H116 11.85 5.95 18.10; H117 11.92 8.26 18.38; H118 10.40 9.20 18.31; H119 11.29 8.86 16.83", "the surface after the step": "Cu6 9.55 7.10 13.10; Cu10 7.19 5.10 12.32; Cu22 6.53 8.16 14.50; Cl44 11.16 7.99 11.78; Cl46 7.27 8.80 12.37; Cl47 9.96 8.82 14.57; Cl52 9.31 5.39 11.61; Cl53 7.00 4.92 8.72; Cl54 5.36 6.13 11.58; Cl60 6.85 2.95 11.77; Cl63 7.77 6.19 14.29; Cl73 6.12 10.36 14.83; Cl81 4.22 7.24 14.42; O92 6.65 7.84 16.43; C93 5.87 7.90 17.43; C94 4.74 8.89 17.46; C95 6.09 7.05 18.52; C96 7.13 6.10 18.43; C97 7.41 5.17 19.58; O98 7.86 5.99 17.43; H99 4.11 8.73 18.34; H100 4.14 8.80 16.56; H101 5.16 9.90 17.48; H102 5.49 7.12 19.41; H103 7.31 4.14 19.23; H104 6.72 5.34 20.40; H105 8.43 5.31 19.91"}, "notes_on_the_results": {"doubts": ["Another proposed path, which might be lower, came to nothing in DFT. The path has a hump, at which no saddle was found.", "The total spin changes between the reactants apart and the path's start. The crossing between the spin states wasn't calculated, and may lie higher or slow the step.", "The total spin changes between the path's end and the products apart. The crossing between the spin states wasn't calculated, and may lie higher or slow the step.", "In the path's start, the path's end and the surface after the step the gap has closed, or nearly, so electrons have probably moved in a way that this functional and cell describe poorly.", "The path was followed only to where the leaving halogen is still bonded to the surface, so a saddle may follow, and the rise may be larger.", "This path leaves the surface 1.64 eV above its lowest form, so its reaction energy, and any rise to its products, overstate what the exchange has to cost once the metal atom can move.", "As the gas binds, its Sn takes two Cl and is oxidised by the surface's Cu, so values that count from or to that state include that reaction."]}, "run_times": ["search for a molecule's low forms with the learned potential OrbMol-v2, 2 runs (16 to 29 atoms): 49 to 932 s each on 8 vCPUs (AMD EPYC, Intel Xeon).", "search for the step's paths with the learned potential PET-MAD and D3(BJ) (119 atoms): 10,986 s on 16 vCPUs (AMD EPYC).", "r²SCAN+rVV10 relaxation in our DFT code, with the learned potential PET-MAD choosing the steps, 11 runs (90 to 119 atoms): 189 to 978 s each on 16 vCPUs (AMD EPYC, Intel Xeon, Intel Xeon 6975P-C).", "r²SCAN+rVV10 single point in our DFT code, with a search for lower electronic states, 13 runs (90 to 119 atoms): 126 to 635 s each on 16 vCPUs (AMD EPYC, AMD EPYC 9755, Intel Xeon).", "r²SCAN+rVV10 relaxation of a molecule in our DFT code, with the learned potential PET-MAD choosing the steps (29 atoms): 115 s on 16 vCPUs (AMD EPYC).", "r²SCAN+rVV10 single point of a molecule in our DFT code, with a search for lower electronic states, 2 runs (29 atoms): 32 to 47 s each on 16 vCPUs (AMD EPYC).", "r²SCAN+rVV10 search for saddles and their ends in our DFT code, with the learned potential PET-MAD choosing the steps (119 atoms): 24,095 s on 16 vCPUs (AMD EPYC).", "r²SCAN+rVV10 relaxation of a molecule in our DFT code, with the learned potential PET-MAD choosing the steps, 2 runs (16 atoms): 47 s each on 8 vCPUs (AMD EPYC).", "r²SCAN+rVV10 single point of a molecule in our DFT code, with a search for lower electronic states, 3 runs (16 atoms): 35 to 59 s each on 8 vCPUs (AMD EPYC).", "rev-vdW-DF2 single point of a molecule in our DFT code, with a search for lower electronic states, 2 runs (29 atoms): 26 to 32 s each on 16 vCPUs (AMD EPYC).", "RPBE single point of a molecule in our DFT code, with a search for lower electronic states, 2 runs (29 atoms): 13 to 17 s each on 16 vCPUs (AMD EPYC).", "HSE06-D3(BJ) single point of a molecule in our DFT code, with a search for lower electronic states, 4 runs (16 to 29 atoms): 11 to 13 s each on one H200.", "rev-vdW-DF2 single point of a molecule in our DFT code, with a search for lower electronic states, 2 runs (16 atoms): 26 to 49 s each on 8 vCPUs (AMD EPYC).", "RPBE single point of a molecule in our DFT code, with a search for lower electronic states, 2 runs (16 atoms): 15 to 24 s each on 8 vCPUs (AMD EPYC).", "rev-vdW-DF2 single point in our DFT code, with a search for lower electronic states, 3 runs (90 to 103 atoms): 92 to 166 s each on 16 vCPUs (AMD EPYC, AMD EPYC 9755).", "RPBE single point in our DFT code, with a search for lower electronic states, 3 runs (90 to 103 atoms): 75 to 100 s each on 16 vCPUs (AMD EPYC, Intel Xeon).", "HSE06-D3(BJ) single point in our DFT code, with a search for lower electronic states (90 atoms): 17 s on one H100.", "rev-vdW-DF2 single points on 2 structures in our DFT code, with a search for lower electronic states (119 atoms): 1,062 s on 16 vCPUs (AMD EPYC 9755).", "RPBE single points on 2 structures in our DFT code, with a search for lower electronic states (119 atoms): 614 s on 16 vCPUs (AMD EPYC 9755).", "HSE06-D3(BJ) single points on 2 structures in our DFT code, with a search for lower electronic states (119 atoms): 190 s on one H100.", "r²SCAN+rVV10 force constants by finite differences in our DFT code, 4 runs (29 to 119 atoms): 258 to 4,765 s each on 16 vCPUs (AMD EPYC, AMD EPYC 9755, Intel Xeon).", "r²SCAN+rVV10 force constants by finite differences in our DFT code (16 atoms): 102 s on 8 vCPUs (AMD EPYC).", "search for bound states with the learned potential PET-MAD and D3(BJ) (119 atoms): 539 s on 16 vCPUs (AMD EPYC).", "HSE06-D3(BJ) single point in our DFT code, with a search for lower electronic states, 2 runs (90 to 103 atoms): 19 to 29 s each on one H200.", "search for low forms with the learned potential PET-MAD and D3(BJ) (103 atoms): 1,034 s on 16 vCPUs (Intel Xeon).", "anneals by molecular dynamics, and relaxations with a learned potential, and not DFT (103 atoms): 100 s on one shared H100.", "r²SCAN+rVV10 relaxation of a molecule in our DFT code, with the learned potential OrbMol-v2 choosing the steps, 2 runs (16 to 29 atoms): 29 to 823 s each on 16 vCPUs (AMD EPYC).", "ωB97M-V single point of a molecule in our DFT code, with a search for lower electronic states (29 atoms): 29 s on one H200.", "ωB97M-V single point of a molecule in our DFT code, with a search for lower electronic states (16 atoms): 20 s on one H100."]}